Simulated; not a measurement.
{"material": "amorphous Ba₀.₅Zr₀.₅O₁.₂₉N₀.₁₄ on 4H-SiC", "family": "amorphous insulators on GaN and silicon carbide", "design": {"channel": "4H-SiC", "host": "Zr", "guest": "Ba", "share": 0.5, "nitrogen": 0.1}, "what": "one cell of amorphous Ba₀.₅Zr₀.₅O₁.₂₉N₀.₁₄", "formula": "Ba20Zr20N6O51", "method": "Quenched from the melt with the learned potential PET-MAD, which also gave the vibrations, and relaxed with its cell in r²SCAN (our DFT code). The gap with vibrations is from one snapshot, so its difference from the gap at rest is noisy. A gap is at Γ. It passes over one filled level for every 20 anions, and up to as many empty ones that are spread over fewer than ten atoms. The optical permittivity is from r²SCAN in VASP.", "check_against_measurements": {"summary": "Barriers for holes were compared with 18 photoemission values from three groups, mostly of simple oxides on GaN. A change of insulator within one group's values was 0.63 eV off, against 1.03 eV for predicting no change, but among the metal oxides alone it was hardly better than predicting no change. Barriers for electrons failed the same check (1.6 eV off, no better than no change), and oxynitrides, the interface's own dipole and the other properties are unchecked.", "properties": {"barrier for holes": {"bar": "missed, with an error in a change of 0.63 eV, where 0.5 was allowed and predicting no change gives 1.03", "least_change_taken_as_resolved": "0.65 eV"}}, "failed": {"barrier for electrons": "an error in a change of 1.63 eV, against a bar of 0.50 and 1.60 for predicting no change"}}, "known_limit": "Against 12 measured cases on GaN and SiC, ten of this method's conduction edges were within about 0.8 eV, as often high as low. MgO's was about 3 eV too low, and that of an oxide of Al and Ti 1.5 eV too high. So a change in the barrier for electrons between insulators was no better than predicting none.", "caveats": ["By our own rule, a cell is partly crystallised if its cations' strongest Bragg peak is over half a perfect crystal's. Glassy ones have 0.15 to 0.4 of it, and some lie between.", "The hybrid's gaps of these glasses can miss those of real films by about 2 eV either way. Silica's is 9.9 eV against a measured 8.9 (Afanas'ev and Stesmans, 2000), and MgO's barriers on GaN are 2.3 eV for holes and 0.1 for electrons, against a measured 1.2 and 2.8 (Supardan and colleagues, 2019)."], "quench_ps": 13.8, "partly_crystallised": false, "density_g_cm3": 4.944, "optical_permittivity_zz": 3.665, "gap_ev": {"r2scan": 2.766, "hse06": 3.584, "dielectric_dependent_pbe0": 4.484, "dielectric_dependent_pbe0_with_vibrations": 4.302}, "cations": {"Ba": {"anions_around": 5.7, "median_bond_angstrom": 2.719}, "Zr": {"anions_around": 5.4, "median_bond_angstrom": 2.108}}, "largest_force_left_ev_angstrom": 0.045, "structure_from_learned_potential": {"lattice_angstrom": [[12.272, 0.0, 0.0], [0.0, 12.272, 0.0], [0.0, 0.0, 12.272]], "sites_fractional": [["O", 0.2692, 0.9522, 0.9871], ["Zr", 0.1974, 0.8447, 0.8881], ["N", 0.9305, 0.1394, 0.9118], ["O", 0.1178, 0.7765, 0.4896], ["Ba", 0.0296, 0.5991, 0.3599], ["Zr", 0.3217, 0.265, 0.7068], ["N", 0.8032, 0.6812, 0.1306], ["Zr", 0.0658, 0.4542, 0.7142], ["O", 0.3183, 0.7804, 0.1728], ["O", 0.65, 0.7095, 0.9232], ["Ba", 0.3534, 0.5363, 0.8439], ["O", 0.4195, 0.9131, 0.5996], ["Zr", 0.096, 0.579, 0.948], ["O", 0.4945, 0.5286, 0.0068], ["O", 0.5741, 0.725, 0.1531], ["Ba", 0.2526, 0.4344, 0.4764], ["Ba", 0.3395, 0.1454, 0.9745], ["Ba", 0.886, 0.449, 0.0857], ["O", 0.0, 0.7654, 0.6916], ["Ba", 0.2008, 0.3842, 0.1514], ["O", 0.913, 0.5344, 0.7114], ["O", 0.1355, 0.597, 0.788], ["Zr", 0.9516, 0.7373, 0.0791], ["Ba", 0.7197, 0.8851, 0.0486], ["N", 0.5179, 0.6764, 0.7044], ["O", 0.3334, 0.7474, 0.8675], ["O", 0.6585, 0.1018, 0.7755], ["O", 0.6537, 0.5596, 0.5211], ["O", 0.1131, 0.3883, 0.3332], ["Zr", 0.5414, 0.014, 0.6967], ["Zr", 0.3921, 0.7941, 0.7143], ["O", 0.5606, 0.071, 0.5346], ["Ba", 0.701, 0.7103, 0.3268], ["N", 0.4118, 0.3407, 0.1696], ["N", 0.1132, 0.7473, 0.9866], ["O", 0.096, 0.5455, 0.5742], ["O", 0.2078, 0.1822, 0.7988], ["O", 0.3105, 0.2313, 0.5542], ["O", 0.0591, 0.4118, 0.9051], ["Zr", 0.0642, 0.2378, 0.8802], ["Ba", 0.6447, 0.5107, 0.8038], ["Ba", 0.8284, 0.2056, 0.6595], ["Ba", 0.9593, 0.2756, 0.3827], ["O", 0.5083, 0.7466, 0.4361], ["O", 0.23, 0.4028, 0.7046], ["O", 0.0836, 0.966, 0.8543], ["Zr", 0.5382, 0.9201, 0.4701], ["O", 0.5677, 0.2514, 0.9784], ["Ba", 0.0724, 0.0065, 0.0867], ["Zr", 0.9246, 0.9837, 0.8452], ["O", 0.8518, 0.0932, 0.4438], ["O", 0.3196, 0.6769, 0.5941], ["O", 0.4331, 0.9705, 0.3632], ["O", 0.0568, 0.7851, 0.2021], ["O", 0.4502, 0.3534, 0.7764], ["O", 0.1454, 0.2069, 0.0223], ["O", 0.7873, 0.0326, 0.1853], ["Zr", 0.1471, 0.7028, 0.6239], ["Ba", 0.1443, 0.0257, 0.6562], ["O", 0.6863, 0.9136, 0.3856], ["O", 0.8112, 0.8476, 0.815], ["O", 0.6497, 0.8897, 0.6287], ["Ba", 0.447, 0.8228, 0.0194], ["O", 0.6325, 0.1828, 0.322], ["O", 0.9172, 0.8901, 0.0115], ["Zr", 0.8939, 0.6959, 0.7848], ["O", 0.8449, 0.4164, 0.4926], ["Ba", 0.7688, 0.1953, 0.0672], ["Zr", 0.5356, 0.3897, 0.0815], ["O", 0.4395, 0.1395, 0.7606], ["Zr", 0.5732, 0.2402, 0.8151], ["O", 0.6193, 0.4919, 0.1948], ["O", 0.6863, 0.3245, 0.7455], ["O", 0.9369, 0.0217, 0.6887], ["Zr", 0.1895, 0.6927, 0.1457], ["O", 0.9301, 0.633, 0.932], ["Ba", 0.2935, 0.8106, 0.3845], ["O", 0.0168, 0.2967, 0.7184], ["Zr", 0.8135, 0.557, 0.5667], ["O", 0.709, 0.4661, 0.995], ["O", 0.2377, 0.5634, 0.032], ["O", 0.0378, 0.5809, 0.1171], ["O", 0.2178, 0.8387, 0.714], ["Zr", 0.7379, 0.0639, 0.336], ["Ba", 0.8527, 0.8822, 0.5539], ["Zr", 0.6401, 0.7859, 0.765], ["Ba", 0.43, 0.5846, 0.2425], ["O", 0.2222, 0.6093, 0.2843], ["Ba", 0.6721, 0.382, 0.3627], ["O", 0.837, 0.3066, 0.2241], ["O", 0.8591, 0.6705, 0.4678], ["O", 0.7564, 0.6695, 0.697], ["Zr", 0.659, 0.6135, 0.0629], ["Ba", 0.4343, 0.1729, 0.3796], ["O", 0.4427, 0.5052, 0.4457], ["Zr", 0.499, 0.6223, 0.5398], ["N", 0.5122, 0.8885, 0.8077]]}, "structure_after_r2scan": {"lattice_angstrom": [[12.726, -0.026, -0.199], [-0.026, 12.039, 0.029], [-0.199, 0.029, 11.998]], "sites_fractional": [["O", 0.2738, 0.9597, 0.9944], ["Zr", 0.2041, 0.8512, 0.8919], ["N", 0.9322, 0.1428, 0.9074], ["O", 0.1136, 0.7949, 0.497], ["Ba", 0.0296, 0.6085, 0.3612], ["Zr", 0.3145, 0.2617, 0.704], ["N", 0.814, 0.6741, 0.136], ["Zr", 0.0682, 0.4555, 0.7146], ["O", 0.3247, 0.7776, 0.1784], ["O", 0.6702, 0.6973, 0.9165], ["Ba", 0.3502, 0.5324, 0.8494], ["O", 0.419, 0.9015, 0.5933], ["Zr", 0.1012, 0.5867, 0.9507], ["O", 0.5086, 0.5231, 0.9917], ["O", 0.5857, 0.7244, 0.1443], ["Ba", 0.2498, 0.4511, 0.4792], ["Ba", 0.3404, 0.1597, 0.9825], ["Ba", 0.8998, 0.4452, 0.0857], ["O", 0.9969, 0.7706, 0.705], ["Ba", 0.1969, 0.3851, 0.1562], ["O", 0.9181, 0.5376, 0.7148], ["O", 0.1407, 0.5999, 0.7906], ["Zr", 0.957, 0.7375, 0.0867], ["Ba", 0.7261, 0.8836, 0.0284], ["N", 0.5134, 0.6656, 0.6995], ["O", 0.3356, 0.751, 0.8737], ["O", 0.6465, 0.0937, 0.7828], ["O", 0.6644, 0.5588, 0.5055], ["O", 0.1058, 0.3906, 0.3357], ["Zr", 0.5344, 0.0075, 0.6962], ["Zr", 0.3881, 0.7851, 0.7133], ["O", 0.5519, 0.0705, 0.534], ["Ba", 0.7051, 0.7148, 0.3257], ["N", 0.4045, 0.3364, 0.1462], ["N", 0.119, 0.7556, 0.9931], ["O", 0.0892, 0.5521, 0.5737], ["O", 0.2063, 0.1819, 0.7987], ["O", 0.2991, 0.2304, 0.5475], ["O", 0.0643, 0.4124, 0.9061], ["Zr", 0.0672, 0.2361, 0.8794], ["Ba", 0.6394, 0.5028, 0.8075], ["Ba", 0.8267, 0.2118, 0.6634], ["Ba", 0.9616, 0.2727, 0.3907], ["O", 0.5093, 0.7405, 0.4271], ["O", 0.2251, 0.4024, 0.7026], ["O", 0.0865, 0.9709, 0.8575], ["Zr", 0.5345, 0.9189, 0.4622], ["O", 0.5691, 0.249, 0.9752], ["Ba", 0.085, 0.0031, 0.09], ["Zr", 0.9317, 0.9827, 0.8449], ["O", 0.8365, 0.0989, 0.4432], ["O", 0.3002, 0.677, 0.6017], ["O", 0.428, 0.9731, 0.3565], ["O", 0.0647, 0.7902, 0.2104], ["O", 0.4405, 0.3496, 0.7764], ["O", 0.1456, 0.2066, 0.0274], ["O", 0.7683, 0.0344, 0.1733], ["Zr", 0.14, 0.7107, 0.6318], ["Ba", 0.1335, 0.0251, 0.649], ["O", 0.6765, 0.9193, 0.3809], ["O", 0.8096, 0.8526, 0.81], ["O", 0.641, 0.8824, 0.6225], ["Ba", 0.449, 0.8367, 0.0305], ["O", 0.621, 0.1855, 0.3119], ["O", 0.9234, 0.8886, 0.012], ["Zr", 0.8882, 0.6982, 0.7889], ["O", 0.8467, 0.4069, 0.5048], ["Ba", 0.7697, 0.2025, 0.0512], ["Zr", 0.5357, 0.3851, 0.0802], ["O", 0.4338, 0.1326, 0.7541], ["Zr", 0.563, 0.2354, 0.8082], ["O", 0.6143, 0.4906, 0.1967], ["O", 0.6699, 0.3181, 0.7308], ["O", 0.9366, 0.0241, 0.6846], ["Zr", 0.194, 0.6965, 0.1553], ["O", 0.9391, 0.6363, 0.9365], ["Ba", 0.293, 0.8091, 0.4029], ["O", 0.0183, 0.2964, 0.7141], ["Zr", 0.8192, 0.555, 0.569], ["O", 0.7196, 0.4548, 0.0028], ["O", 0.2386, 0.5666, 0.0407], ["O", 0.0461, 0.5829, 0.1236], ["O", 0.2206, 0.8474, 0.7169], ["Zr", 0.7277, 0.0699, 0.3263], ["Ba", 0.8391, 0.8882, 0.5576], ["Zr", 0.635, 0.7773, 0.7596], ["Ba", 0.4331, 0.5882, 0.238], ["O", 0.2276, 0.6113, 0.2987], ["Ba", 0.6855, 0.3774, 0.3613], ["O", 0.8372, 0.3033, 0.2281], ["O", 0.8637, 0.6699, 0.4683], ["O", 0.7541, 0.6626, 0.6941], ["Zr", 0.671, 0.6071, 0.0651], ["Ba", 0.4336, 0.1809, 0.3838], ["O", 0.4451, 0.4969, 0.4484], ["Zr", 0.5184, 0.6123, 0.5323], ["N", 0.5148, 0.8767, 0.8083]]}, "run_times": ["r²SCAN and HSE06 on the channel's crystal in our DFT code (8 atoms): 8 s on 16 vCPUs (Intel Xeon).", "melt, quench and vibrations of the glass with PET-MAD, 6 runs (97 atoms): 1,529 to 1,583 s each on 4 vCPUs (AMD EPYC).", "r²SCAN relaxation of the glass in our DFT code, 6 runs (97 atoms): 245 to 844 s each on 16 vCPUs (AMD EPYC, Intel Xeon).", "levels of the glass in our DFT code, once with HSE06 and twice with dielectric-dependent PBE0, 6 runs (97 atoms): 289 to 445 s each on 16 vCPUs (AMD EPYC).", "melt and quench of the insulator on the channel with PET-MAD, 10 runs (267 atoms): 1,017 to 1,585 s each on 16 vCPUs (AMD EPYC).", "r²SCAN relaxation of the stack in our DFT code, 10 runs (363 atoms): 269 to 613 s each on 16 vCPUs (AMD EPYC, Intel Xeon)."]}